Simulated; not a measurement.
{"formula": "Rb2Rh3S4", "space_group": "Fmmm", "property": "effective masses", "method": {"name": "r²SCAN without spin–orbit coupling or phonons, as the bare bands' conductivity masses, averaged over each edge's carriers at 300 K", "program": "The DFT code and BoltzTraP2 26.3.1"}, "notes": ["A carrier's mass is the harmonic mean over directions.", "The distance to the next band is the least at one k-point, among the states within 0.1 eV of the edge.", "The moments are held in their order, which a real crystal may have lost at 300 K. Another order, even of nearly the same energy, can halve or double a heavy mass.", "Values are capped at 50 mₑ. A heavier mass is only rough, and the interpolation's noise can make it far too light.", "The remaining notes are on the crystal's structure and ground state.", "r²SCAN can choose the wrong magnetic order, or give one to a crystal that really has none."], "caution": "Some of these results are doubtful; see the notes after them.", "structure": {"cell": {"a": 6.011, "b": 10.294, "c": 13.989}, "sites": [["Rb", "8i", 0, 0, 0.342], ["Rh", "4a", 0, 0, 0], ["Rh", "8e", 0.25, 0.25, 0], ["S", "16m", 0, 0.1669, 0.1123]], "relaxed_in": "r²SCAN", "starting_structure": "a calculated one from the Alexandria database"}, "values": {"electron_mass_mₑ": 4.1, "electron_masses_by_direction_mₑ": {"along a": 2.1, "along b": 3.8, "along c": "over 50"}, "electron_density_of_states_mass_mₑ": 9.5, "effective_density_of_conduction_states_at_300_K_per_cm3": 7.4e+20, "distance_to_the_next_conduction_band_of_its_spin_eV": 0.14, "hole_mass_mₑ": 2.2, "hole_masses_by_direction_mₑ": {"along b": 1.4, "along a": 1.6, "along c": "over 50"}, "hole_density_of_states_mass_mₑ": 3.0, "effective_density_of_valence_states_at_300_K_per_cm3": 1.3e+20, "distance_to_the_next_valence_band_of_its_spin_eV": 0.01}, "ground_state": {"method": "r²SCAN", "program": "dft", "energy_above_hull_meV_per_atom": 0, "magnetic_order": "antiferromagnetic", "kind_of_order_is_decided_in_this_method": false}, "notes_on_the_results": {"notes": ["Electrons: 2.15 mₑ along a, 3.81 along b and 4800 along c, with a harmonic mean of 4.12. Their density-of-states mass, with all bands and valleys, is 9.53 mₑ. At the edge's own wavevector, the next band of its spin lies 0.31 eV higher. Among the states within 0.1 eV of the edge, that vertical distance falls to about 0.14 eV.", "Holes: 1.37 mₑ along b, 1.64 along a and 2200 along c, with a harmonic mean of 2.24. Their density-of-states mass, with all bands and valleys, is 3.00 mₑ. At the edge's own wavevector, the next band of its spin lies 0.04 eV lower. Among the states within 0.1 eV of the edge, that vertical distance falls to about 0.01 eV.", "The gap of these bands, 0.24 eV, is well under HSE06's, 1.24, but HSE06 can overstate the gaps of such compounds, so either may be the nearer.", "The real crystal may be a metal, without these band edges.", "The magnetic cell is twice as large as the crystal's primitive cell. That folds the bands, so the next band can be the same one, brought from another wavevector.", "The remaining notes are on the crystal's structure and ground state.", "The magnetic order is undecided, since the lowest states are too close to rank with confidence.", "Calculated moments can open a gap as narrow as this crystal's in one that is really a metal, as r²SCAN's do in TaSe₂, though a real gap may also be wider.", "The ground state leaves out spin–orbit coupling, which is strong on Rh, and can change or remove the moments, and with them the order and any gap."], "on_the_method": {"known_error": "We have no test on magnets or on bands as narrow as its electrons', whose masses depend strongly on the functional, and whose real carriers often hop as small polarons."}}, "run_times": {"this_property": ["r²SCAN single point with band energies, 6 runs (18 atoms, 96 k-points, spin-polarised): from 19 s (bands at 1 k-point) to 3.2 min (bands at 320 k-points) on 16 vCPUs (Intel Xeon), summing to 8.2 min.", "BoltzTraP2, band interpolation and Boltzmann transport (18 atoms, 10 bands, 470 irreducible k-points): 4 s on 4 vCPUs (AMD EPYC).", "Together these used 2.2 vCPU-hours."]}}